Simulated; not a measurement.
{"formula": "MgSiP2", "space_group": "Pna2_1", "property": "point defect", "of": {"defect": "interstitial H"}, "method": {"name": "r²SCAN supercell at one k-point, searched from several starting structures in PBEsol, corrected for its size, and set against HSE06's band edges", "program": "VASP 6.6.1, with our DFT code for the band edges and the permittivity, and pydefect 0.10.1 for the correction", "known_error": "Hydrogen's levels were 0.07 eV from measured ones on average in eight semiconductors; formation energies were 0.5 eV off for Schottky and Frenkel pairs, nearly all in halides, and a like calculation of neutral oxygen vacancies was 0.8 eV off."}, "notes": ["Charges from +1 to −1 were calculated, in a supercell of 64 atoms whose images lie 12.2 Å apart. There, at one mean-value k-point, away from Γ, VASP relaxed twelve defect structures with PBEsol, and then, with r²SCAN, the best at each charge that the defect held. A relaxation stops, often at its first step in the second functional, once it is predicted to gain under 4 meV more in the first or 8 meV in the second, and that gain is counted. One that runs out of steps may have up to 50 meV left. The size correction (after Kumagai and Oba) uses a static permittivity of 9.7 to 10.4 by axis.", "H₂ is taken as no richer than at 1000 K and 1 bar, and all else is at 0 K.", "Only its likeliest places were calculated, so a lower one may have been missed. Only the nearest neighbours are listed, so longer bonds may be left out. HSE06 often makes so wide a gap too narrow, by a few tenths of an eV or, in the widest, by over 2 eV, so levels may lie further from one edge or both than is given, and one just inside the true gap may be missed. The edges' error also passes into the formation energies of charged states, and of those with a shallow or localised carrier.", "The remaining notes are on the crystal's structure and ground state.", "The gap in r²SCAN is typically 20 to 30% too narrow, by our tests."], "caution": "Some of these results are doubtful; see the notes after them.", "values": {"host_band_gap_eV": 2.54, "stable_charges": [1, -1], "transition_levels": [{"charges": "+1/-1", "above_valence_band_eV": 1.59, "below_conduction_band_eV": 0.95}], "formation_energy_with_fermi_level_at_valence_band_top_eV": {"+1": 0.2, "0": 2.59, "-1": 3.39}, "formation_energy_with_fermi_level_in_mid_gap_eV": 1.48, "growth_for_these_energies": {"favours_the_defect": "most", "chemical_potentials_from_elements_at_0_K_eV": {"H": -0.71}, "in_equilibrium_with": ["H₂ gas at 1000 K and 1 bar"]}}, "structure": {"cell": {"a": 6.574, "b": 8.04, "c": 6.349}, "sites": [["Mg", "4a", 0.0881, 0.1205, 0], ["Si", "4a", 0.0694, 0.626, 0.0038], ["P", "4a", 0.0524, 0.6072, 0.3593], ["P", "4a", 0.1029, 0.1458, 0.3997]], "relaxed_in": "r²SCAN", "starting_structure": "a calculated one from the Alexandria database"}, "ground_state": {"method": "r²SCAN", "program": "our DFT code", "energy_above_hull_meV_per_atom": 0, "magnetic_order": "none"}, "notes_on_the_results": {"notes": ["Aligned by the mean electrostatic potential, HSE06's valence-band top lies 0.31 eV below r²SCAN's, and its conduction-band bottom 0.10 eV above r²SCAN's, whose gap is 2.13 eV with the supercell's settings. Unless it is said below, a deep level stays put while those edges move, so its depth changes by that edge's shift.", "The level (+1/−1) takes more than one electron at once (negative U), and there the charge 0 lies 0.79 eV higher.", "At a charge of +1, it has 1 P at 1.40 Å, and one Mg atom has moved 0.9 Å away from it. At a charge of −1, it has 1 Si at 1.57 Å and 1 Mg at 2.03 Å.", "Another form of this crystal is 2 meV per atom lower, so this one may be unstable to a distortion that this supercell can't hold."]}, "run_times": {"this_property": ["Our DFT code, r²SCAN single point (16 atoms, 36 k-points): 12 s on 4 vCPUs (AMD EPYC).", "Our DFT code, HSE06 single point with band energies (16 atoms, 36 k-points, bands at 6 k-points): 2.0 min on 16 vCPUs (AMD EPYC).", "Our DFT code, r²SCAN single point with band energies (16 atoms, 64 k-points, bands at 4 k-points): 15 s on 4 vCPUs (AMD EPYC).", "Our DFT code, r²SCAN DFPT Γ-point phonons, permittivity and Born charges with their ground state (16 atoms, 48 k-points, 180-point k-mesh for the density and further k-points of its own for the field's response): 90 s on 16 vCPUs (AMD EPYC).", "pydefect, finite-size charge corrections, 12 runs: 2 to 3 s each on 4 vCPUs (Intel Xeon), summing to 26 s.", "Its runs, timed or not, include those on the perfect crystal, and any on an element, but not those behind its hull of competing phases."]}}